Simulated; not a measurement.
{"formula": "Rb2UO2Cl4·2H2O", "space_group": "P-1", "property": "spin–orbit splittings at the band edges", "method": {"name": "r²SCAN with spin–orbit coupling", "program": "dft", "known_error": "In our tests on 11 semiconductors with no atom heavier than tellurium, r²SCAN's split-off energies were typically 5% under the measured ones (in Carrier and Wei, arXiv:cond-mat/0403409), while its gaps are usually too narrow, and its spin splittings have had only one test against measurement (Sakano et al., arXiv:1205.3005)."}, "notes": ["The bands, and so the gap, were made self-consistent with spin–orbit coupling, with no atom moved.", "The crystal has an inversion, which with time reversal keeps every level twofold, so no band's spins are split.", "Coordinates of k are in the reciprocal axes of the conventional cell.", "The remaining notes are on the crystal's structure and ground state.", "Where empty 5f levels set the gap, that in r²SCAN can be far narrower than a hybrid functional's, and we haven't tested it against measurement.", "With spin–orbit coupling a gap in r²SCAN is usually too narrow, so it needn't be nearer the real one than the gap without."], "values": {"r²SCAN_gap_without_the_coupling_eV": 2.6, "r²SCAN_gap_with_the_coupling_eV": 2.34, "valence_top_at": "Γ", "conduction_bottom_at": "zone-boundary point k = (0, 0, 0.5)", "valence_spin_splitting_meV": 0, "valence_spin_splitting_coefficient_α_eV_Å": 0, "conduction_spin_splitting_meV": 0, "conduction_spin_splitting_coefficient_α_eV_Å": 0}, "structure": {"cell": {"a": 6.834, "b": 6.916, "c": 7.444, "alpha": 91.94, "beta": 100.98, "gamma": 118.91}, "sites": [["Rb", "2i", 0.4301, 0.7588, 0.2571], ["U", "1a", 0, 0, 0], ["O", "2i", 0.2497, 0.9836, 0.9882], ["O", "2i", 0.2502, 0.7701, 0.5767], ["H", "2i", 0.1017, 0.7586, 0.5691], ["H", "2i", 0.2536, 0.6684, 0.6615], ["Cl", "2i", 0.1692, 0.3831, 0.8588], ["Cl", "2i", 0.2074, 0.2236, 0.3431]], "relaxed_in": "r²SCAN", "starting_structure": "a measured one from the Crystallography Open Database"}, "ground_state": {"method": "r²SCAN", "program": "dft", "energy_above_hull_meV_per_atom": 0, "magnetic_order": "none"}, "notes_on_the_results": {"notes": ["Without the coupling, neither edge is a threefold level that lies clear of the other bands, so no split-off energy is given."]}, "run_times": {"this_property": ["r²SCAN+SOC single point with band energies (15 atoms, 48 k-points, with a search for the band edges over many further k-points): 2.7 min on 16 vCPUs (AMD EPYC)."]}}